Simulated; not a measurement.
{"formula": "Y2RuGa3", "space_group": "P6_3/mmc", "property": "orbital make-up of the electronic states", "method": {"name": "r²SCAN, with Löwdin's projections of the states", "program": "our DFT code", "known_error": "In our tests on 61 crystals, our DFT code and VASP agreed within 0.05 eV on a centre and 1 point on a share nine times in ten, but another choice of orbitals often changes a share by 10 to 60% of itself, and typically moves a centre by 0.1 eV, or by 0.3 for an early metal's d and 0.7 for a metal's p."}, "notes": ["Our DFT code projects the states on free atoms' orbitals, made orthogonal by Löwdin's method, and our own script averages over energy, so counts and shares are approximate.", "A shell's centre is the mean energy of the middle 80% of its filled states, over all its element's atoms, and its marks are the means around their 10% and 90% points. Its count includes its share of the bonds, so a formally empty shell has one too.", "Energies are from the Fermi level, and states are counted down to −12 eV, or −17 for Y 4d, Ga 4s and Ga 4p. A shell may have gaps between its marks, so its centre is a mean and needn't be a level. Weight in a distant band can pull a mark far out, and the centre too.", "Densities of states are of both spins, and are converged to about 5%, except beside narrow peaks and in dips. Those at the Fermi level are averaged over about 0.1 eV, so beside a steep edge they take in its tail.", "The rest of the states lies in shells that aren't named, such as most elements' outer s, or in no orbital, as between the atoms. Most metals' empty p shells aren't projected on, so their neighbours' counts and shares take in part of that weight.", "The d shell of Y is wide enough to take in part of the neighbours' states, so its weight in the filled states and at the Fermi level can be too high."], "structure": {"cell": {"a": 5.446, "c": 8.665}, "sites": [["Y", "4f", "1/3", "2/3", 0.0524], ["Ru", "2a", 0, 0, 0], ["Ga", "6h", 0.8361, 0.6722, 0.25]], "relaxed_in": "r²SCAN", "starting_structure": "a calculated one from the Alexandria database"}, "values": {"filled_shells": {"Y 4d": {"electrons_per_atom": 2.0, "centre_eV": -2.25, "lower_mark_eV": -6.4, "upper_mark_eV": -0.4}, "Ru 4d": {"electrons_per_atom": 7.4, "centre_eV": -1.98, "lower_mark_eV": -3.7, "upper_mark_eV": -0.8}, "Ga 4s": {"electrons_per_atom": 1.0, "centre_eV": -6.75, "lower_mark_eV": -9.3, "upper_mark_eV": -2.9}, "Ga 4p": {"electrons_per_atom": 2.3, "centre_eV": -3.01, "lower_mark_eV": -7.4, "upper_mark_eV": -0.6}}, "states_at_the_fermi_level_per_eV_per_atom": 0.37, "mean_states_per_eV_per_atom_in_ranges_from_the_fermi_level": {"−1.5 to 0 eV": 0.65, "−0.3 to 0 eV": 0.5, "0 to 0.3 eV": 0.27, "0 to 1.5 eV": 0.58}, "shares_at_the_fermi_level_percent": {"Y 4d": 42, "Ga 4p": 28, "Ru 4d": 21, "Ga 4s": 4, "the rest": 6}, "states_at_the_fermi_level_per_eV_per_atom_of_its_element": {"Y 4d": 0.46, "Ru 4d": 0.47, "Ga 4s": 0.026, "Ga 4p": 0.21}}, "ground_state": {"method": "r²SCAN", "program": "our DFT code", "energy_above_hull_meV_per_atom": 0, "magnetic_order": "none"}, "notes_on_the_results": {"notes": ["Within 1.5 eV of the Fermi level the density of states, per eV and atom and averaged over about 0.1 eV, is highest (1.23) at +0.90 eV. It stays above half of that from +0.73 to +1.48 eV. Within 1.5 eV of the Fermi level it is lowest (0.19) at +0.60 eV."]}, "run_times": {"this_property": ["Our DFT code, r²SCAN single point with density of states (12 atoms, 256 k-points, 1,568-point k-mesh for the density of states): 16 s on 16 vCPUs (AMD EPYC)."]}}